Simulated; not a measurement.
{"formula": "LaIrSn5", "space_group": "P4/mmm", "property": "Mössbauer parameters", "of": {"nucleus": "193Ir"}, "method": {"name": "r²SCAN", "program": "dft", "known_error": "These runs use's own PAW data, which differ from the ground state's."}, "notes": ["Spin–orbit coupling is left out, which can move the gradients at and beside Ir and Sn. In our tests it moved some heavy elements' by next to nothing, and Bi's in Bi₂Se₃ by over half.", "The remaining notes are on the crystal's structure and ground state.", "r²SCAN puts grey tin, the reference for Sn, about 0.1 eV per atom too far below white tin, the metal (against the real difference in Mehl et al., arXiv:2010.07168). So a metal's formation energy can be about 0.1 eV too high for each Sn atom, as our fit to measured intermetallics also finds, with a wide scatter. That changes its energy above the hull only where elemental Sn is a competing phase."], "values": {"sites": {"Ir": {"isomer_shift_mm_per_s": -0.93, "quadrupole_splitting_mm_per_s": 0.57, "Vzz_1e21_V_per_m2": 3.7, "asymmetry": 0, "Vzz_axis": "along c"}}}, "structure": {"cell": {"a": 4.709, "c": 7.843}, "sites": [["La", "1a", 0, 0, 0], ["Ir", "1b", 0, 0, 0.5], ["Sn", "1c", 0.5, 0.5, 0], ["Sn", "4i", 0, 0.5, 0.3074]], "relaxed_in": "r²SCAN", "starting_structure": "a calculated one from the Alexandria database"}, "ground_state": {"method": "r²SCAN", "program": "dft", "energy_above_hull_meV_per_atom": 112, "magnetic_order": "none"}, "notes_on_the_results": {"notes": ["The parameters are for atoms at rest. Velocities are for the γ ray of 73 keV. The splitting has the sign of eQVzz, for the ground level's tabulated quadrupole moment Q of +751 mb (Stone, IAEA, INDC(NDS)-0833, 2021).", "By Löwdin's projections in the DFT code, Ir's d orbitals hold 8.21 electrons, and dxy + dx²−y² − (dxz + dyz)/2 − dz² is −0.04, with z along the axis of Vzz. These counts move charge from anions to cations, so they compare only between sites with like neighbours, and to about 0.03 electron. A positive imbalance makes Vzz more positive, but uneven p orbitals, which aren't counted, often outweigh it.", "The isomer shift is against Ir metal, from the density at the nucleus by a straight line that is fitted to the measured shifts of 7 sites. So few sites make the known error itself unsure, and five of them are complex ions, which we calculated in salts of our own choice."]}, "run_times": {"this_property": ["r²SCAN single point with electric field gradients (7 atoms, 2,268 k-points): 74 s on 4 vCPUs (Intel Xeon).", "r²SCAN single point with electric field gradients on a coarser k-mesh as a check (7 atoms, 1,152 k-points): 93 s on 4 vCPUs (Intel Xeon).", "r²SCAN single point (7 atoms, 512 k-points): 29 s on 4 vCPUs (Intel Xeon).", "Together these used 13 vCPU-minutes."]}}